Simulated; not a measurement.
{"formula": "LiAlMo2O8", "space_group": "P-1", "property": "Bader charges", "method": {"name": "r²SCAN, with Bader's analysis of the density", "program": "our DFT code", "known_error": "In our tests on over 100 crystals, our DFT code's and VASP's mean charges of an element differed by 0.01 e in the median, and by about 0.3 e at most, in perchlorates, where our DFT code's match a calculation with all the electrons."}, "notes": ["Sites are numbered by element in the order of the structure's list, and are given only where an element's atoms differ by 0.05 e or more.", "A Bader charge is not an oxidation state: in a salt it's usually smaller, and in an alloy it also counts how the atoms share the space.", "Our own script averages the atoms' charges, and gives any maximum of the density on a bond between two like atoms of a non-metal or metalloid to those atoms.", "The remaining notes are on the crystal's structure and ground state.", "In a wide-gap oxide of Ti, V, Nb, Ta, Mo or W, the gap in r²SCAN is typically 0 to 15% below the measured edge of absorption, by our tests."], "values": {"mean_charges_e": {"Li": 0.92, "Al": 2.61, "Mo": 2.78, "O": -1.14}, "charges_of_unlike_sites_e": {"O1": -0.95, "O2": -1.17, "O3": -1.17, "O4": -0.92, "O5": -1.02, "O6": -1.18, "O7": -1.37, "O8": -1.32}, "mean_basin_volumes_Å3": {"Li": 3.3, "Al": 3.2, "Mo": 10.3, "O": 15.3}}, "structure": {"cell": {"a": 6.626, "b": 7.024, "c": 7.184, "alpha": 90.93, "beta": 110.7, "gamma": 105.29}, "sites": [["Li", "2i", 0.2311, 0.0535, 0.2438], ["Al", "2i", 0.4089, 0.5995, 0.8243], ["Mo", "2i", 0.1776, 0.5322, 0.2855], ["Mo", "2i", 0.3328, 0.0771, 0.7893], ["O", "2i", 0.0912, 0.9854, 0.8361], ["O", "2i", 0.1202, 0.5536, 0.8433], ["O", "2i", 0.2514, 0.5396, 0.5477], ["O", "2i", 0.2498, 0.0762, 0.5356], ["O", "2i", 0.281, 0.774, 0.24], ["O", "2i", 0.3136, 0.3681, 0.2207], ["O", "2i", 0.4241, 0.3467, 0.8905], ["O", "2i", 0.4752, 0.8762, 0.8458]], "relaxed_in": "r²SCAN", "starting_structure": "a measured one from the Crystallography Open Database"}, "ground_state": {"method": "r²SCAN", "program": "our DFT code", "energy_above_hull_meV_per_atom": 0, "magnetic_order": "none"}, "run_times": {"this_property": ["Our DFT code, r²SCAN single point with Bader charges (24 atoms, 144 k-points): 35 s on 16 vCPUs (AMD EPYC)."]}}